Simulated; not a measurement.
{"formula": "C28H32Cl2MnN8O2", "space_group": "P-1", "property": "magnetic ground state among collinear orders", "method": {"name": "r²SCAN+rVV10", "program": "dft", "known_error": "On insulators without a U in our tests, it told rightly whether a magnet has a net moment or is an antiferromagnet in 124 of 135, missed measured ordered moments by 0.4 μB on average, and gave an order to 9 of 22 that really have none. Its competing phases and elements may have used one too. Put on one zero, their energies agreed within 0.13 meV per atom in nine of ten, but about one magnetic run in fifty ended in another state."}, "notes": ["The moments are spins alone, and a site's is that within a sphere whose radius is about 0.4 of its atom's shortest bond.", "Without a U, the gap in r²SCAN+rVV10 of a compound with moments on an open d shell can be several times too narrow."], "caution": "Some of these results are doubtful; see the notes after them.", "structure": {"cell": {"a": 8.609, "b": 9.056, "c": 9.63, "alpha": 91.81, "beta": 71.74, "gamma": 96.16}, "sites": [["N", "2i", 0.0592, 0.7672, 0.9505], ["N", "2i", 0.1158, 0.0559, 0.764], ["N", "2i", 0.1404, 0.1322, 0.5422], ["N", "2i", 0.205, 0.5815, 0.8597], ["H", "2i", -0.043, 0.5366, 0.2447], ["H", "2i", -0.0248, 0.8612, 0.6188], ["H", "2i", 0.0434, 0.7925, 0.2694], ["H", "2i", 0.1432, 0.3041, 0.1275], ["H", "2i", 0.2308, 0.2183, 0.3331], ["H", "2i", 0.1957, 0.7248, 0.4199], ["H", "2i", 0.2842, -0.0073, 0.0974], ["H", "2i", 0.2954, 0.3752, 0.8504], ["H", "2i", 0.2934, 0.7534, 0.9828], ["H", "2i", 0.2881, 0.4796, 0.3534], ["H", "2i", 0.3414, 0.0907, 0.9603], ["H", "2i", 0.3089, 0.9141, 0.7005], ["H", "2i", 0.3353, 0.0045, 0.42], ["H", "2i", 0.4278, 0.5304, 0.8725], ["H", "2i", 0.4433, 0.7329, 0.6377], ["H", "2i", 0.4218, 0.2584, 0.6294], ["Mn", "1a", 0, 0, 0], ["C", "2i", 0.0641, 0.5571, 0.821], ["C", "2i", 0.0583, 0.1418, 0.6864], ["C", "2i", 0.0546, 0.3593, 0.4625], ["C", "2i", 0.0253, 0.3274, 0.1216], ["C", "2i", 0.1135, 0.209, 0.4205], ["C", "2i", 0.1085, 0.6273, 0.4557], ["C", "2i", 0.1615, 0.4878, 0.418], ["C", "2i", 0.1983, 0.709, 0.9369], ["C", "2i", 0.2395, -0.0115, 0.6649], ["C", "2i", 0.2561, 0.0341, 0.5264], ["C", "2i", 0.3409, 0.4894, 0.8146], ["C", "2i", 0.4215, 0.4949, 0.6512], ["C", "2i", 0.4677, 0.6303, 0.5773], ["C", "2i", 0.4542, 0.3642, 0.5725], ["O", "2i", 0.2413, 0.0568, 1.0403], ["Cl", "2i", 0.4176, 0.8522, 0.1817]], "relaxed_in": "r²SCAN+rVV10", "starting_structure": "a measured one from the Crystallography Open Database"}, "values": {"magnetic_order": "ferromagnetic", "kind_of_order_is_decided_in_this_method": false, "net_moment_μB_per_formula_unit": 5.0, "magnetisation_T": 0.082, "site_moments_μB": {"Mn": 4.27}}, "ground_state": {"method": "r²SCAN+rVV10", "program": "dft", "energy_above_hull_meV_per_atom": 181}, "notes_on_the_results": {"notes": ["The crystal's relaxation moved far from the starting structure.", "Its volume ends 11% smaller and its cell's c ends 10% shorter than in the measured structure from which it began. The calculation leaves out thermal and zero-point expansion.", "The magnetic order is undecided, since the lowest states are too close to rank with confidence. One of them has opposed spins and no net moment, and the values are for another. The spins lie 8.6 Å or more apart and hardly couple, so they would be paramagnetic at all but the lowest temperatures.", "This is the lowest state found from 12 collinear starts. With the full k-points, and relaxed only where that promised a gain, the best other state, in which the share of Mn–Mn pairs that are opposed is none at 8.61 Å, all at 9.06 Å and none at 9.63 Å, lies within 0.1 meV per Mn of it.", "Holding a net 1 μB per Mn in place of 5 costs 1.8 eV with no atom moved, so that wasn't relaxed. Holding a net 3 μB per Mn in place of 5 costs 1.5 eV with no atom moved, so that wasn't relaxed."]}}